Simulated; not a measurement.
{"formula": "Ra3NpO6", "space_group": "C2/m", "property": "refractive index and optical absorption", "method": {"name": "r²SCAN by independent particles, moved to HSE06's gap, without excitons, local fields, phonons or spin–orbit coupling", "program": "dft", "known_error": "We have no test on magnets, and in our tests on 54 other crystals with direct gaps over 1.2 eV, it missed the refractive index measured below the gap by 3% on average."}, "notes": ["In a magnet one shift for all transitions is crude, and those within an ion's own shell, which colour many such crystals, are missing. With Np, spin–orbit coupling could lower the edge by anything from almost nothing to about 1.2 eV, and no value from this spectrum is corrected for that. If p, d or f levels of Np form a band edge, spin–orbit coupling mixes them, which can brighten a weak or forbidden transition, though not one that parity forbids. r²SCAN misplaces the f levels of Np, so the transitions from or to them are unreliable.", "Spin–orbit coupling, which is left out, splits a partly filled f shell, and may change the gap and this spectrum markedly.", "The onsets share the error of HSE06's gap. We have no test on such magnets, and in our tests on four magnetic dioxides of actinides HSE06 missed the measured gap by 0.3 eV on average.", "The remaining notes are on the crystal's structure and ground state.", "Nearly all the compounds of Ra from which the hull is built are copies of like elements' compounds, so a missing competing phase is likelier than usual.", "A partly filled 5f shell has several states in r²SCAN, and a calculation can end in one that is up to 0.1 eV per atom above the lowest, with another gap and another ranking of the magnetic orders.", "The ground state's moments on neptunium are the spins alone, without the orbital moments that spin–orbit coupling brings. The real moments on neptunium, and their order, may be quite different, or they may vanish.", "r²SCAN puts the filled 5f levels of neptunium too high and the empty ones too low, so the real gap may be much wider than r²SCAN's, as it was by 1.5 to 2 eV in our tests of three dioxides.", "With spin–orbit coupling a gap in r²SCAN is usually too narrow, so it needn't be nearer the real one than the gap without.", "r²SCAN can choose the wrong magnetic order, or give one to a crystal that really has none."], "structure": {"cell": {"a": 11.095, "b": 6.419, "c": 6.614, "beta": 123.89}, "sites": [["Ra", "2a", 0, 0, 0], ["Ra", "4i", 0.2448, 0, 0.7281], ["Np", "2d", 0, 0.5, 0.5], ["O", "4i", 0.2914, 0, 0.1877], ["O", "8j", 0.0634, 0.2736, 0.3518]], "relaxed_in": "r²SCAN", "starting_structure": "a guess, made by putting other elements into another crystal's structure, with its cell estimated from like compounds, by learned potentials and a fit to DFT's volumes"}, "values": {"refractive_index_at_long_wavelengths": 1.97, "electronic_permittivity": 3.88, "refractive_index_at_589_nm": 2.01, "refractive_index_at_589_nm_by_polarisation": {"along b": 2.0, "at 10° from a": 2.01, "at 44° from c": 2.02}, "birefringence_at_long_wavelengths": 0.018, "birefringence_at_589_nm": 0.021, "abbe_number": 33, "onset_of_direct_absorption_at_1_per_μm_eV": 4.76, "onset_above_band_gap_eV": 0.76, "onset_of_direct_absorption_at_10_per_μm_eV": 5.01, "direct_absorption_at_589_nm_per_μm": 0, "efficiency_of_an_ideal_solar_cell_0.5_μm_thick_by_direct_absorption_percent": 0.0}, "ground_state": {"method": "r²SCAN", "program": "dft", "energy_above_hull_meV_per_atom": 0, "magnetic_order": "antiferromagnetic"}, "notes_on_the_results": {"notes": ["Every transition is moved up by 1.70 eV, which makes the least direct gap 4.00 eV, as in HSE06. That is also its band gap.", "The transition across r²SCAN's least direct gap is forbidden or nearly so: its Kane energy 2|p|²/m is under 0.01 eV. The first transition at that point whose mean Kane energy is 1 eV or more lies 2.62 eV higher.", "Direct absorption that is under 1 per μm, but can still matter in a thick piece, begins at the least direct gap of 4.00 eV.", "The polarisations' onsets lie close together: their spread, from where one reaches 1 per μm to where all do, is 0.06 eV.", "Up to 11 eV, the mean ε₂, smoothed by 0.1 eV, has peaks of 3.1 at 5.5 eV, 4.3 at 7.2 eV, 5.0 at 7.8 eV and 4.5 at 9.0 eV."]}, "run_times": {"this_property": ["HSE06 single point with band energies, 2 runs (20 atoms, 15 k-points, bands at 3 k-points, spin-polarised): 6.3 to 9.7 min each on 32 vCPUs (Intel Xeon).", "PBEsol+U single point, 2 runs (20 atoms, 9 k-points, spin-polarised): 10 to 11 s each on 4 vCPUs (AMD EPYC).", "PBEsol+U search for the lowest filling of the orbitals (20 atoms, 9 k-points, spin-polarised, light settings): 12 s on 4 vCPUs (AMD EPYC).", "r²SCAN single point with independent-particle optics, 2 runs (20 atoms, 108 k-points, spin-polarised): 60 s (1 k-point for the optics, 86 empty bands) and 42 min (130 empty bands, k·p interpolation between the k-points) on 16 vCPUs (Intel Xeon).", "Together these used 20 vCPU-hours."]}}